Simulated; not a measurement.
{"formula": "MoN", "space_group": "P6_3/mmc", "property": "Raman spectrum", "method": {"name": "harmonic modes at Γ, from force constants by perturbation theory in r²SCAN", "program": "The DFT code, with our own scripts for the modes and their symmetries", "known_error": "In our tests on 8 metals, half of 23 measured Raman lines were met within 2.1%, but three were 13 to 15% off."}, "notes": ["The lines' areas aren't calculated.", "The k-points can move a metal's low modes far: in our tests a denser mesh raised one by half in one metal, and made a large imaginary one real in another."], "caution": "Some of these results are doubtful; see the notes after them.", "values": {"lines_allowed_by_symmetry": 4, "strongest_line_cm-1": null, "strongest_line_percent_of_area": null, "strongest_line_efficiency_1e-9_per_cm_per_sr": null, "total_efficiency_1e-9_per_cm_per_sr": null, "lines": [{"frequency_cm-1": 134, "symmetry": "E2g", "kinetic_energy_and_motion": "Mo 90%"}, {"frequency_cm-1": 488, "symmetry": "E1g", "kinetic_energy_and_motion": "N 100%; stretches Mo–N"}, {"frequency_cm-1": 536, "symmetry": "E2g", "kinetic_energy_and_motion": "N 90%; stretches Mo–N"}, {"frequency_cm-1": 607, "symmetry": "A1g", "kinetic_energy_and_motion": "N 100%; stretches Mo–N"}], "optical_modes_by_where_symmetry_allows_them": {"Raman": "A1g + E1g + 2E2g", "infrared": "2A2u + 2E1u", "neither Raman nor infrared": "2B1g + 2B2u + 2E2u"}}, "structure": {"cell": {"a": 2.846, "c": 11.391}, "sites": [["Mo", "2a", 0, 0, 0], ["Mo", "2b", 0, 0, 0.25], ["N", "4f", "1/3", "2/3", 0.1301]], "relaxed_in": "r²SCAN", "starting_structure": "a calculated one from the Materials Project"}, "ground_state": {"method": "r²SCAN", "program": "dft", "energy_above_hull_meV_per_atom": 47, "magnetic_order": "none"}, "notes_on_the_results": {"notes": ["In r²SCAN the crystal has no gap, so any laser would be in resonance.", "A separate calculation of its harmonic spectrum, by frozen waves, found no imaginary mode at its own wavevectors.", "The remaining notes are on the crystal's structure and ground state.", "Another structure of this formula, a measured one (COD 1532798) in space group P6_3mc, lies 14 meV per atom below the crystal."]}, "run_times": {"this_property": ["r²SCAN DFPT Γ-point phonons with their ground state (8 atoms, 1,445 k-points): 96 s on 16 vCPUs (AMD EPYC)."]}}